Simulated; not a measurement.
{"formula": "Gd4Si3S12", "space_group": "R3c", "property": "band gap", "method": {"name": "HSE06, without phonons or spin–orbit coupling", "program": "dft", "known_error": "In our tests on 150 semiconductors to which it gave 1 to 4 eV, HSE06 missed the measured gap by 0.3 eV on average, and was up to about 1 eV too narrow in ionic ones."}, "notes": ["HSE06's band edges were sought on its k-mesh, at points where the ground state's bands lie at or near their edges, and where its own levels pointed to a narrower gap. So a place that symmetry doesn't fix is usually taken from those bands, and is only rough.", "HSE06 with spin–orbit coupling isn't set up here for magnets.", "Coordinates of k are in the reciprocal axes of the conventional cell.", "The remaining notes are on the crystal's structure and ground state.", "A real form can lie above another if it is made at high pressure or temperature. DFT can also misrank two forms, as r²SCAN puts rutile above anatase, and hcp Co above bcc.", "r²SCAN can choose the wrong magnetic order, or give one to a crystal that really has none."], "caution": "The crystal's structure or ground state is in some doubt; see the notes after the results.", "structure": {"cell": {"a": 19.02, "c": 7.794}, "sites": [["Gd", "6a", 0, 0, 0], ["Gd", "18b", 0.006, 0.234, 0.2152], ["Si", "18b", 0.1474, 0.4676, 0.3296], ["S", "18b", 0.0652, 0.3982, 0.5275], ["S", "18b", 0.0856, 0.203, 0.5107], ["S", "18b", 0.1244, 0.0619, 0.2491], ["S", "18b", 0.151, 0.3802, 0.1685]], "relaxed_in": "r²SCAN", "starting_structure": "a calculated one from the Materials Project"}, "values": {"band_gap_eV": 3.08, "gap_type": "direct", "valence_top_at": "near k = (0.14, 0.06, 0)", "conduction_bottom_at": "near k = (0.14, 0.06, 0)", "least_direct_gap_eV": 3.08, "band_gap_with_spin_orbit_eV": null}, "ground_state": {"method": "r²SCAN", "program": "dft", "energy_above_hull_meV_per_atom": 15, "band_gap_eV": 2.29, "magnetic_order": "antiferromagnetic", "kind_of_order_is_decided_in_this_method": false}, "notes_on_the_results": {"notes": ["The remaining notes are on the crystal's structure and ground state.", "The crystal lies 15 meV per atom above another structure of this formula, a measured one (COD 1535101) in space group P2_1/c.", "The magnetic order is undecided, since the lowest states are too close to rank with confidence."]}, "run_times": {"this_property": ["HSE06 single point with band energies (38 atoms, 7 k-points, bands at 7 k-points, spin-polarised): 5.0 min on 32 vCPUs (Intel Xeon)."]}}